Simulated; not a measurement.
{"formula": "CaGaTaO5", "space_group": "C2/c", "property": "Bader charges", "method": {"name": "r²SCAN, with Bader's analysis of the density", "program": "our DFT code", "known_error": "In our tests on over 100 crystals, our DFT code's and VASP's mean charges of an element differed by 0.01 e in the median, and by about 0.3 e at most, in perchlorates, where our DFT code's match a calculation with all the electrons."}, "notes": ["A Bader charge is not an oxidation state: in a salt it's usually smaller, and in an alloy it also counts how the atoms share the space.", "Our own script averages the atoms' charges, and gives any maximum of the density on a bond between two like atoms of a non-metal or metalloid to those atoms.", "The values leave out spin–orbit coupling.", "The remaining notes are on the crystal's structure and ground state.", "In a wide-gap oxide of Ti, V, Nb, Ta, Mo or W, the gap in r²SCAN is typically 0 to 15% below the measured edge of absorption, by our tests."], "structure": {"cell": {"a": 6.757, "b": 9.067, "c": 7.418, "beta": 114.16}, "sites": [["Ca", "4e", 0, 0.3301, 0.25], ["Ga", "4e", 0, 0.6839, 0.25], ["Ta", "4a", 0, 0, 0], ["O", "4e", 0, 0.0715, 0.25], ["O", "8f", 0.1056, 0.2021, 0.6054], ["O", "8f", 0.1934, 0.4467, 0.9189]], "relaxed_in": "r²SCAN", "starting_structure": "a calculated one from the Alexandria database"}, "values": {"mean_charges_e": {"Ca": 1.66, "Ga": 1.95, "Ta": 3.07, "O": -1.34}, "mean_basin_volumes_Å3": {"Ca": 12.7, "Ga": 8.7, "Ta": 8.8, "O": 14.7}}, "ground_state": {"method": "r²SCAN", "program": "our DFT code", "energy_above_hull_meV_per_atom": 6, "magnetic_order": "none"}, "run_times": {"this_property": ["Our DFT code, r²SCAN single point with Bader charges (16 atoms, 192 k-points): 10 s on 16 vCPUs (AMD EPYC)."]}}